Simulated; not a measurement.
{"formula": "Y6CdSi2S14", "space_group": "P3", "property": "relaxed structure and formation energy", "method": {"name": "r²SCAN", "program": "dft", "known_error": "On compounds other than oxides and halides in our tests, it missed measured formation enthalpies by 0.06 eV per atom and volumes by 1.6% on average. Its competing phases and elements may have used any of our builds. Put on one zero, their energies agreed within 0.13 meV per atom in nine of ten, but about one magnetic run in fifty ended in another state."}, "notes": ["A learned potential took the relaxation's first steps, and DFT finished it. No distortion of lower symmetry was looked for, except any that an order of spins or orbitals brings, so the crystal may be unstable against one.", "The hull is built from a list of measured and predicted phases of these elements, in the same method. Most of those were relaxed by a learned potential and then loosely by DFT, which in a few left the potential's cell as it was.", "In our tests the cohesive energies of 22 transition metals missed by 0.4 eV per atom on average, and a compound carries its elements' errors in proportion.", "A label such as Y1 counts that element's sites, in the structure's order.", "Our list of phases has no other structure of this formula, so none was compared.", "The gap in r²SCAN is typically 20 to 30% too narrow, by our tests."], "values": {"formation_energy_eV_per_atom": -1.834, "energy_above_hull_meV_per_atom": 10, "cohesive_energy_eV_per_atom": 5.16, "band_gap_eV": 2.37, "gap_is_direct": false, "least_direct_gap_eV": 2.45, "density_g_per_cm3": 3.95, "volume_Å3_per_atom": 21.03, "magnetic_order": "none", "dimensions_of_bonding": 3, "is_polar": true, "nearest_neighbours_Å": {"Si–S": 2.09, "Cd–S": 2.63, "Y–S": 2.78}, "neighbours": {"Y1": "8 S at 2.78 to 3.12 Å and 1 Cd at 3.39 Å", "Y2": "8 S at 2.78 to 3.11 Å", "Cd": "6 S (3 at 2.63 and 3 at 2.67 Å) and 6 Y (3 at 3.39 and 3 at 3.49 Å) [CdS₆ octahedron, angles 85 to 96°]", "Si1 and Si2": "4 S at 2.09 to 2.14 Å [SiS₄ tetrahedron, angles 105 to 113°]", "S1, S2, S4 and S6": "1 Si at 2.09 to 2.14 Å and 3 Y at 2.78 to 3.01 Å", "S3 and S5": "1 Cd at 2.63 to 2.67 Å and 4 Y at 2.78 to 3.12 Å"}, "shortest_distances_of_other_pairs_Å": {"Y–Si": 3.56}, "lowest_mixture_of_other_formulas": [{"formula": "Y4Si3S12", "space_group": "P2_1/c", "share_of_atoms": 0.482, "formation_energy_eV_per_atom": -1.633, "structure_is_by_analogy": true}, {"formula": "Y2S3", "space_group": "Ia-3", "share_of_atoms": 0.399, "formation_energy_eV_per_atom": -2.408, "structure_is_by_analogy": true}, {"formula": "Cd4SiS6", "space_group": "Cc", "share_of_atoms": 0.12, "formation_energy_eV_per_atom": -0.811, "structure_is_from": "the Materials Project"}], "energy_above_that_mixture_meV_per_atom": 10}, "structure": {"cell": {"a": 9.933, "c": 5.661}, "sites": [["Y", "3d", 0.1288, 0.3591, 0], ["Y", "3d", 0.3587, 0.23, 0.4947], ["Cd", "1a", 0, 0, 0.7685], ["Si", "1b", "1/3", "2/3", 0.4118], ["Si", "1c", "2/3", "1/3", 0.9045], ["S", "1b", "1/3", "2/3", 0.7819], ["S", "1c", "2/3", "1/3", 0.2754], ["S", "3d", 0.0954, 0.2593, 0.5288], ["S", "3d", 0.1084, 0.5855, 0.2614], ["S", "3d", 0.2585, 0.1653, 0.0225], ["S", "3d", 0.5226, 0.1081, 0.7561]], "relaxed_in": "r²SCAN", "before_relaxation": {"source": "a guess, made by putting other elements into another crystal's structure, and relaxing or resizing it with learned potentials", "space_group": "P3", "cell": {"a": 10.01, "c": 5.591}, "sites": [["Y", "3d", 0.1226, 0.3558, 0], ["Y", "3d", 0.3561, 0.2335, 0.4952], ["Cd", "1a", 0, 0, 0.7576], ["Si", "1b", "1/3", "2/3", 0.409], ["Si", "1c", "2/3", "1/3", 0.9026], ["S", "1b", "1/3", "2/3", 0.7824], ["S", "1c", "2/3", "1/3", 0.2764], ["S", "3d", 0.0906, 0.2578, 0.5199], ["S", "3d", 0.11, 0.589, 0.2583], ["S", "3d", 0.2567, 0.1686, 0.0111], ["S", "3d", 0.5207, 0.1101, 0.7529]]}}, "notes_on_the_results": {"notes": ["Through its 8 S, each Y shares faces with 2 Y and 1 Cd, edges with 4 Y and 1 Si, and corners with 6 Y, 1 Cd and 2 Si. Through its 6 S, Cd shares faces with 6 Y, and corners with 6 Y. Through its 4 S, each Si shares edges with 3 Y, and corners with 6 Y.", "The formation energy is relative to hcp Y (ferromagnetic in r²SCAN, unlike the real metal; the moments lower that metal by about 40 meV per Y atom), hcp Cd, diamond Si and orthorhombic S₈.", "The Y₂S₃ in the mixture lies 9 meV per atom below a measured form, which is in space group P2_1/m (COD 4030479).", "The relaxed crystal is itself among the listed phases, one built by analogy with a form of Sm₆CdSi₂S₁₄.", "No moments survive from a start with parallel spins.", "The band gap is indirect, from M to K. At their nearest, the two edges' k-points lie 0.21 Å⁻¹ apart. The least direct gap lies at a point near k = (0.55, −0.41, 0.01). Here k is in the reciprocal axes of the conventional cell."]}, "run_times": {"relaxation_and_ground_state": ["The learned potential PET-MAD, first guess at the structure, which DFT may not use (23 atoms): 14 s on 4 vCPUs (Intel Xeon).", "r²SCAN single point (23 atoms, 24 k-points, spin-polarised): 39 s on 4 vCPUs (Intel Xeon).", "r²SCAN single point (23 atoms, 112 k-points): 6 s on 16 vCPUs (AMD EPYC).", "r²SCAN relaxation (23 atoms, 24 k-points, 7 steps): 8 s on 16 vCPUs (AMD EPYC).", "r²SCAN single point with band energies, 3 runs (23 atoms, 24 k-points): from 7 s (bands at 31 k-points) to 22 s (bands at 26 k-points) on 16 vCPUs, summing to 45 s.", "Together these used 19 vCPU-minutes."]}}